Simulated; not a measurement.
{"defect": "a vacancy of O", "place": "0.5 Å into the amorphous Al₂O₃ from interface 1, ZnO(11-20) under amorphous Al₂O₃", "stack": "amorphous Al₂O₃ on ZnO(11-20)", "series": ["the O vacancy in a stack of amorphous Al₂O₃ on ZnO(11-20), by its depth at interface 1, ZnO(11-20) under amorphous Al₂O₃"], "model": "The clean cell has 253 atoms and is 11.2 × 10.4 Å in the plane. It repeats 13 Å of ZnO and 12 Å of amorphous Al₂O₃, with no vacuum. The periodic stack has 13 Å of ZnO(11-20), at its own lattice, and 12 Å of amorphous Al₂O₃, with two abrupt interfaces and no hydrogen. The glass was melted and quenched between the crystal's faces, with springs to keep the crystal whole, on the learned potential NEP89, and then annealed on the learned potential PET-MAD, while a restraint kept the layers from polarising along the normal. This one was chosen from 8 that r²SCAN relaxed, by their energies, gaps, built-in fields and odd coordinations. r²SCAN aged it by keeping whichever of 210 local disturbances lowered it without ordering the glass further, and relaxed its atoms and its period. One that lowered it by 0.3 eV, at rough settings, wasn't kept. It is one model of many possible local structures. The disorder of so small a cell leaves a built-in field of about 0.7 V/nm in the film, in HSE06, which shifts its levels with depth.", "method": "Plane-wave PAW DFT in our DFT code, with waves that fade out about a cutoff of 510 eV and end at 561, the one k-point (¼, ¼, ¼) and 0.01 eV of Gaussian smearing. The meta-GGA r²SCAN and the screened hybrid HSE06 each relaxed all the atoms, at a fixed lattice. The learned potential PET-MAD, which knows no charge, relaxed 56 starts near this site and proposed 23 forms. Rough neutral single points, and then the relaxed states' orbitals, suggested which charges could be stable with the Fermi level between about 0.0 and 4.1 eV on HSE06's scale below. No charge past ±4 was tried, nor past ±2 in a cell that differs from the clean one only by an O atom or an added H. r²SCAN relaxed the likeliest forms, and some that were built by rule, with the charge +2, +1 or 0. In each charge that it held, it also relaxed any new form among the lowest two that another learned potential found from those forms and 32 or more distortions. That search had two rounds, whose starts and forms are counted together, repeats included. The second had more and other distortions, and handed up to twice as many forms to r²SCAN. HSE06 relaxed the lowest of them and further starts, with the charge +2, +1 or 0. Each charge's lowest state was then solved again, in every functional, with a free spin and a search for lower electronic states. A charge counts only if it stays at the defect. Its periodic images are removed by this study's own solution of Komsa and Pasquarello's model, with a Gaussian charge and a fitted dipole between layers of calculated permittivity, lined up at the far atoms. As a check, HSE06 relaxed each state again in a cell of twice the area, without that search. A layer's band edges are calculated apart, in the same functional on a k-mesh, and lined up by the potential at its inner atoms. They are the bulk material's, and lack a thin layer's confinement, though a monolayer's are those of the lone sheet. A crystal's have r²SCAN's shift from spin–orbit coupling, which nothing else has, and a glass's lie in the tails of its bands. No energy has vibrations or temperature.", "known_errors": "Against 10 measured levels of dangling bonds at Si and SiC under SiO₂, HSE06 was 0.58 eV off on average (28% of the gap). That failed our check, as it did no better between like cases than predicting no change. On Si its +1/0 levels were on average 0.31 eV too low (28%), and its 0/−1 levels 0.13 eV too high (12%). On SiC those of a C adatom over a second-layer C, which may not be the measured centre, were 2.01 eV too high (62%). Against 46 measured levels of main-group defects in bulk crystals, placed in the middle of such stacks' channels, HSE06 gave a value for 43, and was 0.13 eV off on average (7% of the gap). That missed our marks, but beat predicting no change between like cases. Against 24 measured levels of transition metals placed likewise, HSE06 was 0.18 eV off on average (13% of the gap). That passed our check. Against 9 measured levels in insulators, which are less surely assigned, HSE06 gave a value for 7, and was 0.54 eV off on average (8% of the insulator's calculated gap), mostly too low. That missed our marks, but beat predicting no change between like cases. Against 36 measured valence offsets at insulators, HSE06 was 0.73 eV off on average (36% of their size), mostly too low. That missed our marks, but beat predicting no change between like cases. HSE06's isotropic hyperfine couplings were a median of 22% from 9 measured ones. That missed our marks, but beat predicting no change between like cases. This stack's HSE06 barrier for holes from ZnO into amorphous Al₂O₃, as a mean over its interfaces, is 0.93 eV (85%) under the median of 2 laboratories' measurements. A 4×4 k-mesh moved r²SCAN's formation energies of seven defects by up to 0.03 eV (about 1%) in a stack on Si that is 12 Å wide, and a Si vacancy's by 0.18 eV (about 5%) in one of 11 Å. The search for forms had one round unless the method says two, and it can miss a lower one, above all in a glass. After one round, a harder search put some charge over 0.1 eV lower in r²SCAN in 18 of 70 random defects, by 0.55 eV on average (19% of those formation energies) and up to 1.3. After two, a third round did so in 8 of 50 others, by 0.47 eV on average (23% of those formation energies) and up to 1.0. A state with fewer than two unpaired electrons had our DFT code's light search for lower electronic states, and its standard one lowered none of 180 such states. In 139 defects, VASP's r²SCAN levels on the same structures differed by 0.02 eV on average (0.8% of the first layer's HSE06 gap).", "notes": ["No vacancy was annealed. An ionic glass can close up around an ionised one, so charge +2 may reach lower forms, which would raise its levels. In two bulk cells of amorphous IGZO, anneals gained 0.5 to 0.9 eV, though much of that may have been the glass's own ageing.", "The defect may have further levels in its own layer's wider gap, since a charge whose orbital lies in the bands of ZnO can't be kept on it here.", "In HSE06 the valence band of amorphous Al₂O₃ reaches into the gap of ZnO, to 0.24 eV, so a level or a Fermi level under that lies in that band.", "At a level outside the gap of ZnO, one of the two charges would in time give its carrier to those bands. It stays at the defect here, since this thin cell's gap is wider or its own atoms hold it."], "conventions": "Edges, levels and orbitals count from each functional's own valence edge of ZnO, where that layer comes nearest to the defect. A formation energy has the Fermi level there, and exchanges atoms with O₂ molecules. Atoms keep their numbers in the clean stack. The near atoms' places count from the defect's centre, with z across the layers. Each is at its periodic image nearest that, so a bond may cross the cell's edge. An IAO charge is an atom's charge in our DFT code's intrinsic atomic orbitals. A distortion includes any shift of whole layers against each other, which so small a cell can exaggerate.", "the_site_in_the_clean_stack_in_HSE06": {"atoms": [{"atom": "O188", "bonds_angstrom": ["Al 1.765", "Al 1.796", "Zn 2.004"], "bond_angles_degrees": [105.6, 120.3, 134.1], "iao_charge": -1.03}], "distances_between_its_neighbours_angstrom": [3.0, 3.28, 3.3]}, "band_edges_eV": {"HSE06": {"ZnO": {"valence": 0.0, "conduction": 2.52}, "amorphous Al₂O₃": {"valence": 0.24, "conduction": 5.68}}, "HISS": {"ZnO": {"valence": 0.0, "conduction": 3.44}, "amorphous Al₂O₃": {"valence": 0.16, "conduction": 6.67}}, "TASK": {"ZnO": {"valence": 0.0, "conduction": 2.21}, "amorphous Al₂O₃": {"valence": 0.04, "conduction": 6.15}}, "r²SCAN": {"ZnO": {"valence": 0.0, "conduction": 1.24}, "amorphous Al₂O₃": {"valence": 0.13, "conduction": 4.5}}, "G₀W₀ from HSE06, in the bulk crystal, on HSE06's scale, with no like correction to the defect's levels": {"known_error": "G₀W₀'s edges aren't shown to be better than the hybrids'. It has no vertex terms or vibrations, its gap of Si is 1.41 eV, or 26% over the 1.12 measured at room temperature, and a start from r²SCAN made seven crystals' gaps 6 to 15% narrower.", "ZnO": {"valence": -1.18, "conduction": 2.63}}}, "lowest held charges as the Fermi level rises through the gap of ZnO": {"HSE06": ["+2"], "HISS": ["+2"], "TASK": ["+2"], "r²SCAN": ["+2"]}, "charge_transition_levels": [{"charges": "+2/0", "eV": {"HSE06": 3.46, "HISS": 4.14, "TASK": 2.78, "r²SCAN": 2.49}, "against ZnO": {"over the conduction edge": ["HSE06", "HISS", "TASK", "r²SCAN"]}, "in_HSE06": {"both_charges_can_be_the_lowest": true, "mass_weighted_distortion_angstrom_root_u": 10.1, "note": "The two charges differ in their bonds, so the distortion and any relaxation energy include that rebonding, which may have a barrier.", "from the edges of ZnO, eV": {"over_valence": 3.46, "under_conduction": -0.94}, "from the edges of amorphous Al₂O₃, eV": {"over_valence": 3.22, "under_conduction": 2.22}, "eV in a cell of twice the area": 3.47}}], "charge_states": [{"charge": "+2", "formation_energy_eV": {"HSE06": -1.21, "HISS": -2.0, "r²SCAN": 0.98}, "in_HSE06": {"net_spin_moment_mu_B": 0, "atoms": [{"atom": "Al133", "bonds_angstrom": {"O194": 1.763, "O214": 1.769, "O203": 1.8, "O222": 1.828}, "bond_angles_degrees": [93.2, 97.0, 100.1, 118.3, 122.0, 125.5], "iao_charge": 1.28, "iao_charge_in_the_clean_stack": 1.25}, {"atom": "Al135", "bonds_angstrom": {"O195": 1.776, "O227": 1.815, "O184": 1.823, "O114": 1.836}, "bond_angles_degrees": [87.6, 92.9, 93.5, 102.6, 148.2, 148.4], "iao_charge": 1.27, "iao_charge_in_the_clean_stack": 1.22}, {"atom": "Zn58", "bonds_angstrom": {"O105": 1.921, "O196": 1.977, "O229": 1.986, "O222": 2.047}, "bond_angles_degrees": [91.4, 108.2, 112.1, 112.2, 115.2, 115.4], "iao_charge": 1.49, "iao_charge_in_the_clean_stack": 1.49}, {"atom": "Al140", "bonds_angstrom": {"O243": 1.747, "O234": 1.754, "O220": 1.765, "O123": 1.765}, "bond_angles_degrees": [88.2, 97.0, 106.2, 114.5, 115.7, 124.7], "iao_charge": 1.35, "iao_charge_in_the_clean_stack": 1.33}, {"atom": "O215", "bonds_angstrom": {"Al167": 1.82, "Al178": 1.827, "Al148": 1.842}, "bond_angles_degrees": [90.1, 92.6, 136.0], "iao_charge": -0.9, "iao_charge_in_the_clean_stack": -0.91}, {"atom": "Al152", "bonds_angstrom": {"O194": 1.784, "O113": 1.804, "O196": 1.889, "O120": 1.901, "O246": 2.005}, "iao_charge": 1.21, "iao_charge_in_the_clean_stack": 1.2}, {"atom": "O222", "bonds_angstrom": {"Al136": 1.785, "Al133": 1.828, "Zn58": 2.047}, "bond_angles_degrees": [106.6, 112.8, 138.7], "iao_charge": -0.99, "iao_charge_in_the_clean_stack": -0.9}, {"atom": "Al178", "bonds_angstrom": {"O198": 1.74, "O209": 1.749, "O214": 1.793, "O215": 1.827}, "bond_angles_degrees": [88.2, 90.2, 108.0, 117.1, 121.8, 129.4], "iao_charge": 1.37, "iao_charge_in_the_clean_stack": 1.35}], "distances_across_the_defect_angstrom": {"Al133–Zn58": 3.23, "Al135–Zn58": 3.91, "Al133–Al135": 4.01}, "new_bonds_angstrom": {"Zn58–O222": 2.05, "Al133–O222": 1.83, "Al178–O215": 1.83}, "broken_bonds_angstrom": {"Al140–O215": 2.64, "Al152–O222": 2.5, "Al178–O222": 3.12}, "largest_move_of_a_host_atom_angstrom": {"within 5 Å": 1.22, "beyond": 0.41}, "included_correction_for_periodic_images_eV": 0.35, "near_atoms_angstrom": {"O222": [0.43, 1.17, 0.67], "Al133": [-1.39, 1.32, 0.57], "Zn58": [1.35, 1.33, -1.15], "Al135": [0.7, -2.11, 0.6], "O114": [-1.04, -2.27, 0.07], "Al136": [1.66, 0.54, 1.81], "O203": [-2.32, 0.62, -0.8], "O184": [2.05, -1.03, 1.18], "O105": [0.36, 0.61, -2.63], "O227": [1.34, -2.15, -1.1], "O214": [-1.75, 0.75, 2.2], "Zn62": [-2.36, -1.37, -1.08], "Zn54": [0.35, -1.4, -2.69], "O194": [-1.32, 3.0, 0.06], "Zn52": [-1.5, 1.27, -2.69], "O229": [3.21, 0.67, -0.97], "O198": [0.98, 0.21, 3.38], "O195": [0.26, -3.0, 2.07], "O196": [1.25, 3.3, -1.08], "Al152": [0.28, 3.66, 0.51], "Al178": [-0.62, 0.86, 3.6], "O243": [-2.35, -1.74, 3.19], "Al148": [-3.08, -0.11, 3.32], "O246": [-0.61, 3.86, 2.29], "O113": [1.8, 4.07, 1.39], "O120": [0.1, -4.89, 0.22], "O215": [-1.95, 0.31, 4.72], "O209": [-0.49, 2.31, 4.56], "O234": [-0.03, -2.15, 4.95], "Al140": [-1.76, -2.33, 4.73], "O220": [-2.01, -3.97, 4.13], "Al167": [-1.66, 1.76, 5.78], "O123": [-2.94, -2.39, 6.03]}}, "change of HSE06's formation energy in a cell of twice the area, eV": -0.01, "higher_forms_without_the_electronic_search": {"HSE06": [{"eV_higher": 0.23, "net_spin_moment_mu_B": 0, "new_bonds_angstrom": {"Zn58–O222": 2.01, "Al133–O206": 1.93, "Al148–O221": 2.03, "Al178–O215": 1.85}, "broken_bonds_angstrom": {"Al140–O215": 2.68, "Al178–O222": 3.03}}], "r²SCAN": [{"eV_higher": 0.19, "net_spin_moment_mu_B": 0, "new_bonds_angstrom": {"Zn58–O222": 2.01, "Al133–O206": 1.93, "Al148–O221": 2.03, "Al178–O215": 1.86}, "broken_bonds_angstrom": {"Al140–O215": 2.66, "Al178–O222": 3.04}}, {"eV_higher": 0.67, "net_spin_moment_mu_B": 0, "new_bonds_angstrom": {"Al133–O206": 1.9}}]}}, {"charge": "0", "formation_energy_eV": {"HSE06": 5.71, "HISS": 6.27, "r²SCAN": 5.97}, "in_HSE06": {"net_spin_moment_mu_B": 0, "atoms": [{"atom": "Al133", "bonds_angstrom": {"O194": 1.773, "O214": 1.815, "O203": 1.837, "Zn58": 2.679}, "bond_angles_degrees": [85.5, 98.6, 101.6, 109.8, 118.6, 133.0], "iao_charge": 0.79, "iao_charge_in_the_clean_stack": 1.25}, {"atom": "Al135", "bonds_angstrom": {"O195": 1.814, "O227": 1.837, "O114": 1.842, "O184": 1.934}, "bond_angles_degrees": [85.7, 91.2, 93.2, 94.5, 125.5, 173.6], "iao_charge": 0.98, "iao_charge_in_the_clean_stack": 1.22}, {"atom": "Zn58", "bonds_angstrom": {"O105": 1.999, "O196": 2.093, "O229": 2.126, "Al133": 2.679}, "bond_angles_degrees": [92.7, 93.8, 98.0, 104.6, 110.5, 148.1], "iao_charge": 1.31, "iao_charge_in_the_clean_stack": 1.49}], "distances_across_the_defect_angstrom": {"Al133–Zn58": 2.68, "Al135–Zn58": 3.13, "Al133–Al135": 3.27}, "new_bonds_angstrom": {"Zn58–Al133": 2.68}, "largest_move_of_a_host_atom_angstrom": {"within 5 Å": 0.25, "beyond": 0.08}, "localised_orbitals": [{"eV": 1.73, "spin": "both", "filling": 1.0, "share_on_the_near_atoms": 0.87, "largest_shares": {"Zn58": 0.21, "Al133": 0.19, "Al135": 0.12, "O222": 0.08}}], "included_correction_for_periodic_images_eV": 0.0, "near_atoms_angstrom": {"Al133": [-1.24, 1.07, 0.36], "Zn58": [1.08, 0.99, -0.98], "Al135": [0.48, -1.71, 0.5], "O222": [0.65, 1.78, 1.62], "O114": [-1.18, -2.3, -0.02], "O184": [2.13, -0.95, 1.18], "O203": [-2.44, 0.57, -0.94], "O227": [1.3, -2.13, -1.09], "O214": [-1.68, 0.76, 2.1], "Al136": [1.92, 0.58, 1.99], "O105": [0.34, 0.56, -2.78], "Zn62": [-2.42, -1.4, -1.18], "O194": [-1.21, 2.81, 0.05], "Zn54": [0.31, -1.42, -2.7], "Zn52": [-1.52, 1.23, -2.72], "Al178": [-0.28, 1.26, 3.11], "O229": [3.17, 0.65, -0.93], "O195": [0.29, -2.82, 1.92], "O196": [1.26, 3.07, -0.96]}}, "change of HSE06's formation energy in a cell of twice the area, eV": 0.0}], "to_add_to_HSE06's_formation_energies_eV": {"with O from amorphous Al₂O₃ that is in equilibrium with the element Al": -5.0}, "charges_tried_and_not_held": {"HSE06": {"+1": "an electron lay in the stack's own empty states, wholly or in part"}, "r²SCAN": {"+1": "an electron lay in the stack's own empty states, wholly or in part"}}, "agreement_of_the_functionals": {"formation_energies_of_one_sign": "1 of 2"}, "run_times": ["r²SCAN relaxation in our DFT code, 17 runs (252 to 253 atoms): 73 to 587 s each on 16 vCPUs (AMD EPYC, Intel Xeon, Intel Xeon 6975P-C).", "search of the defect's forms with the learned potential PET-MAD, 2 runs (252 atoms): 338 to 340 s each on 16 vCPUs (AMD EPYC).", "r²SCAN single point with a search for lower states in our DFT code, 3 runs (252 to 253 atoms): 106 to 296 s each on 16 vCPUs (AMD EPYC, Intel Xeon, Intel Xeon Platinum 8488C).", "r²SCAN rough single points on the proposed forms in our DFT code, 6 runs (252 atoms): 93 to 152 s each on 16 vCPUs (AMD EPYC, Intel Xeon 6975P-C).", "relaxations with a learned potential, and not DFT, 4 runs (252 atoms): 9 to 17 s each on one shared H100.", "HSE06 relaxation in our DFT code, 5 runs (252 to 253 atoms): 286 to 1,647 s each on 16 vCPUs (AMD EPYC, Intel Xeon, Intel Xeon 6975P-C).", "HSE06 single point with a search for lower states in our DFT code (253 atoms): 45 s on one H200.", "HSE06 single point with a search for lower states in our DFT code, 2 runs (252 atoms): 34 s each on one H100.", "HISS single point with a search for lower states in our DFT code, 2 runs (252 atoms): 619 to 833 s each on 32 vCPUs (AMD EPYC).", "HISS single point with a search for lower states in our DFT code (253 atoms): 56 s on one H200.", "TASK single point with a search for lower states in our DFT code, 3 runs (252 to 253 atoms): 144 to 392 s each on 16 vCPUs (AMD EPYC, Intel Xeon).", "HSE06 relaxation in our DFT code (506 atoms): 1,159 s on 60 vCPUs (Intel Xeon).", "HSE06 relaxation in our DFT code, 2 runs (505 atoms): 35 to 38 s each on one H100."]}